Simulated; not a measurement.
{"formula": "Tb3Au3Sb4", "space_group": "I-43d", "property": "effective masses", "method": {"name": "r²SCAN without spin–orbit coupling or phonons, as the bare bands' conductivity masses, averaged over each edge's carriers at 300 K", "program": "Our DFT code and BoltzTraP2 26.3.1", "known_error": "We have no test with 4f electrons in the core, and in our tests against HSE06 with spin–orbit coupling, r²SCAN's mean masses were 8% off for the electrons of 12 semiconductors and 13% off for the holes of nine, which were mostly too light."}, "notes": ["The distance to the next band is the least at one k-point, among the states within 0.1 eV of the edge.", "Spin–orbit coupling on its heavy atoms can change the masses markedly.", "Real 4f levels, which are left out, can lie within the gap, and then take the place of a band edge.", "Coordinates of k are in the reciprocal axes of the conventional cell.", "The remaining notes are on the crystal's structure and ground state.", "Tb is calculated as trivalent, with its 4f electrons held in the core, so their moment and levels are left out. Its PAW file is pslibrary's, regenerated with an added f projector that was set by agreement with VASP.", "The ground state's values with spin–orbit coupling are our DFT code's without it, plus the changes that VASP finds in r²SCAN, since our DFT code can't add it with our PAW files that hold 4f electrons in the core."], "caution": "The crystal's structure or ground state is in some doubt; see the notes after the results.", "structure": {"cell": {"a": 9.904}, "sites": [["Tb", "12a", 0.375, 0, 0.25], ["Au", "12b", 0.875, 0, 0.25], ["Sb", "16c", 0.0871, 0.0871, 0.0871]], "relaxed_in": "r²SCAN", "starting_structure": "a calculated one from the Open Quantum Materials Database"}, "values": {"electron_mass_mₑ": 0.29, "electron_density_of_states_mass_mₑ": 0.46, "effective_density_of_conduction_states_at_300_K_per_cm3": 7.8e+18, "conduction_bottom_at": "Γ", "distance_to_the_next_conduction_band_eV": 0.0, "hole_mass_mₑ": 1.2, "hole_density_of_states_mass_mₑ": 5.3, "effective_density_of_valence_states_at_300_K_per_cm3": 3.1e+20, "valence_top_at": "near k = (0.29, 0.29, 0)", "distance_to_the_next_valence_band_eV": 0.0}, "ground_state": {"method": "r²SCAN", "program": "our DFT code", "energy_above_hull_meV_per_atom": 0, "magnetic_order_without_4f_moments": "none"}, "notes_on_the_results": {"notes": ["Two bands meet at the conduction bottom.", "The remaining notes are on the crystal's structure and ground state.", "Without spin–orbit coupling, a narrow gap in r²SCAN of a compound of Sb, Te, Hg or Tl can be too wide as well as too narrow."]}, "run_times": {"this_property": ["Our DFT code, r²SCAN single point with band energies, 2 runs (20 atoms, 4×4×4 k-mesh): 29 s (bands at 1 k-point) and 40 s (bands at 10 k-points) on 4 vCPUs (AMD EPYC).", "Our DFT code, r²SCAN single point with band energies, 6 runs (20 atoms, 4×4×4 k-mesh): from 35 s (bands at 61 k-points) to 2.2 min (bands at 320 k-points) on 16 vCPUs (AMD EPYC), summing to 8.1 min.", "BoltzTraP2, band interpolation and Boltzmann transport (20 atoms, 6 bands, 451 irreducible k-points): 7 s on 4 vCPUs (AMD EPYC).", "Together these used 2.2 vCPU-hours."]}}